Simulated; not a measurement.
{"formula": "EuRu4P12", "space_group": "Im-3", "property": "optical response and colour of a metal", "method": {"name": "r²SCAN", "program": "dft", "known_error": "In our tests on 21 metals, its reflectance near 633 nm missed the measured one by 4 percentage points in the median, but by 19 to 28 in copper, TiN and AuAl₂, and in an earlier test by 38 in VN."}, "notes": ["The spectrum is that of independent particles, without local fields or spin–orbit coupling. The free electrons' damping isn't calculated, but taken as 0.1 eV. The transitions between bands are smeared by 0.1 eV, and their lifetimes, which would smooth peaks and dips, are left out.", "A reflectance is a flat surface's at normal incidence, and the colour is that of its mirror reflection in daylight. They and ε are means over polarisations. The film is free-standing and has that mean ε, and the sunlight is AM1.5G. The sphere is far smaller than the wavelength, and a value for a range is a mean over photon energy.", "These are the figures of the magnetic order that is given, and can change much with that order. The plasma energy and colour can be far off if the moments are false. r²SCAN misplaces the f levels of Eu, so the transitions from or to them are unreliable.", "The lowest plasmon is taken as the first energy at which ε₁ rises through zero with an ε₂ under 2, or under 5 if that zero is sharp. The strongest peak of energy loss can lie far higher. Over 8 eV ε₁ often grazes zero, so the plasmon can be many eV wide, and another zero could have counted. Its energy hasn't been tested against measurement.", "The remaining notes are on the crystal's structure and ground state.", "r²SCAN puts Eu's filled 4f levels too high, which narrows the gap of a compound of divalent Eu or closes it, and its volume can be 5% too small.", "r²SCAN can choose the wrong magnetic order in a metal."], "structure": {"cell": {"a": 8.068}, "sites": [["Eu", "2a", 0, 0, 0], ["Ru", "8c", 0.25, 0.25, 0.25], ["P", "24g", 0, 0.1432, 0.3587]], "relaxed_in": "r²SCAN", "starting_structure": "a calculated one from the Materials Project"}, "values": {"unscreened_plasma_energy_of_free_electrons_eV": 1.4, "lowest_plasmon_eV": 20.03, "interband_onset_eV": null, "reflectance_percent": {"450 nm": 44, "550 nm": 39, "633 nm": 40, "650 nm": 40}, "permittivity_at_633_nm": {"ε1": 18, "ε2": 7.6}, "interband_ε2": {"0.5 eV": 21, "0.75 eV": 21, "1 eV": 13, "1.25 eV": 8.0, "1.5 eV": 6.5, "2 eV": 8.5, "3 eV": 15, "5 eV": 17}, "colour_CIELAB": {"L*": 69, "a*": 2, "b*": -5, "C*": 5}, "sunlight_absorbed_by_an_opaque_piece_percent": 60, "daylight_through_a_10_nm_film_percent": 36, "absorption_of_a_small_sphere_in_water_um2_per_um3": {"400 to 700 nm": 4.7, "700 to 1350 nm": 3.7}, "mean_interband_ε2_from_800_to_2500_nm": 13}, "ground_state": {"method": "r²SCAN", "program": "dft", "energy_above_hull_meV_per_atom": 0, "magnetic_order": "ferromagnetic"}, "notes_on_the_results": {"notes": ["The mean ε₁ first rises through zero at 0.21 eV, but with an ε₂ of 28 that is too damped to count as a plasmon. The lowest zero that is sharp, or has little loss, is the plasmon at 20.03 eV.", "Up to 8 eV, the mean ε₂ of the transitions between bands has local peaks of 20 at 0.5 eV and 24 at 4.5 eV. It is already over 1 at 0.3 eV, the lowest energy that is looked at, so no onset is given. A clear window, in which it stays under 1 just above the plasmon, is looked for only where the plasmon lies under 5 eV.", "Between 0.5 and 5 eV, a small sphere of it in water absorbs with its most prominent peak at 1.11 eV, where its cross-section for each volume is 4.4 μm² per μm³ and ε is 9.5 + 10i. By 5 eV that cross-section has risen further, to 32. The sphere's plasmon needs ε₁ near −3.5 and a small ε₂."]}, "run_times": {"this_property": ["r²SCAN single point with independent-particle optics (17 atoms, 8×8×8 k-mesh, 112 empty bands, spin-polarised): 12 min on 16 vCPUs (AMD EPYC)."]}}